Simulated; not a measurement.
{"formula": "Sr2Au3As", "space_group": "Fmmm", "property": "orbital make-up of the electronic states", "method": {"name": "r²SCAN, with Löwdin's projections of the states", "program": "our DFT code", "known_error": "In our tests on 61 crystals, our DFT code and VASP agreed within 0.05 eV on a centre and 1 point on a share nine times in ten, but another choice of orbitals often changes a share by 10 to 60% of itself, and typically moves a centre by 0.1 eV, or by 0.3 for an early metal's d and 0.7 for a metal's p."}, "notes": ["Our DFT code projects the states on free atoms' orbitals, made orthogonal by Löwdin's method, and our own script averages over energy, so counts and shares are approximate.", "A shell's centre is the mean energy of the middle 80% of its filled states, over all its element's atoms, and its marks are the means around their 10% and 90% points. Its count includes its share of the bonds, so a formally empty shell has one too.", "Energies are from the Fermi level, and states are counted down to −12 eV, or −17 for As 4s and As 4p. A shell may have gaps between its marks, so its centre is a mean and needn't be a level. Weight in a distant band can pull a mark far out, and the centre too.", "Densities of states are of both spins, and are converged to about 5%, except beside narrow peaks and in dips. Those at the Fermi level are averaged over about 0.1 eV, so beside a steep edge they take in its tail.", "The rest of the states lies in shells that aren't named, such as most elements' outer s, or in no orbital, as between the atoms. Most metals' empty p shells aren't projected on, so their neighbours' counts and shares take in part of that weight.", "The empty d shell of Sr is projected on for the shares, and not for the counts.", "The d shell of Sr is wide enough to take in part of the neighbours' states, so its weight at the Fermi level can be too high.", "These states are calculated without spin–orbit coupling, which would split Au 5d."], "values": {"filled_shells": {"Au 5d": {"electrons_per_atom": 9.8, "centre_eV": -4.68, "lower_mark_eV": -5.8, "upper_mark_eV": -3.3}, "As 4s": {"electrons_per_atom": 1.8, "centre_eV": -11.0, "lower_mark_eV": -11.6, "upper_mark_eV": -4.4}, "As 4p": {"electrons_per_atom": 4.4, "centre_eV": -2.94, "lower_mark_eV": -5.9, "upper_mark_eV": -1.0}}, "states_at_the_fermi_level_per_eV_per_atom": 0.31, "mean_states_per_eV_per_atom_in_ranges_from_the_fermi_level": {"−1.5 to 0 eV": 0.34, "−0.3 to 0 eV": 0.16, "0 to 0.3 eV": 0.45, "0 to 1.5 eV": 0.41}, "shares_at_the_fermi_level_percent": {"Sr 4d": 38, "As 4p": 21, "Au 5d": 12, "As 4s": 1, "the rest": 29}, "states_at_the_fermi_level_per_eV_per_atom_of_its_element": {"Sr 4d": 0.36, "Au 5d": 0.073, "As 4s": 0.019, "As 4p": 0.39}}, "structure": {"cell": {"a": 8.099, "b": 9.249, "c": 16.134}, "sites": [["Sr", "8f", 0.25, 0.25, 0.25], ["Sr", "8g", 0.2383, 0, 0], ["Au", "8i", 0, 0, 0.1707], ["Au", "16m", 0, 0.242, 0.4148], ["As", "8i", 0, 0, 0.3345]], "relaxed_in": "r²SCAN", "starting_structure": "a calculated one from the Alexandria database"}, "ground_state": {"method": "r²SCAN", "program": "our DFT code", "energy_above_hull_meV_per_atom": 36, "magnetic_order": "none"}, "notes_on_the_results": {"notes": ["Within 1.5 eV of the Fermi level the density of states, per eV and atom and averaged over about 0.1 eV, is highest (0.79) at −1.30 eV. It stays above half of that from −1.98 to −0.98 eV, which reaches beyond those 1.5 eV. Within 1.5 eV of the Fermi level it is lowest (0.075) at −0.35 eV."]}, "run_times": {"this_property": ["Our DFT code, r²SCAN single point with density of states, 2 runs (12 atoms, 6×6×6 k-mesh, 12×12×12 k-mesh for the density of states): 74 s to 2.1 min each on 16 vCPUs (Intel Xeon).", "Of these, the runs added for the analysis of the shells (methods run: r²SCAN) used 20 vCPU-minutes.", "Of these, the runs added for the analysis of the Fermi level (methods run: r²SCAN) used 34 vCPU-minutes.", "A calculation may also rest on runs that weren't added for it."]}}